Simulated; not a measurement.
{"formula": "TlI", "space_group": "Pm-3m", "property": "relaxed structure and ground state", "method": {"name": "r²SCAN+D3", "program": "dft", "in_general": "The crystal is relaxed with density functional theory in a plane-wave PAW code, using r²SCAN+D3, with spin. That is r²SCAN, a meta-GGA functional, with the D3(BJ) correction for dispersion forces. DFT starts from a learned potential's guess (PET-MAD or PET-OMat) where that lies near the starting structure, and from the starting structure too where the guess goes far. A few collinear magnetic orders are tried wherever a moment survives, and the relaxation keeps the starting symmetry unless such an order lowers it. All this is at 0 K, for perfectly ordered crystals, without zero-point energy, spin–orbit coupling or a Hubbard U. D3 adds an attraction between pairs of atoms, whose strength goes by their elements and their numbers of neighbours. It is used with Becke–Johnson damping and without its three-body term. D4 has one, but its pair terms differ too, since they depend on charges and have other fitted numbers. In the binding between layers, chains or molecules, that difference outweighed the triples in about half of 38 crystals that we compared. For some elements the pairs' strength can change abruptly with the number of neighbours, which put steps of up to 75 meV per atom in the energies of their measured crystals as we scaled the cells. Such steps turned up with Cr, Mn, Fe, Co, Ni, Ge, Mo, Tc, Ru, Pd, In, Sn, W, Re, Tl and Pb, though seldom with some of them.", "caveats": ["Spin–orbit coupling, which is left out, may narrow this gap. In our tests on 202 insulators with thallium, pooled over methods from PBE and r²SCAN to hybrids and G₀W₀, it took 0.15 eV off the gap in the median, and up to 1.0."]}, "notes": ["The dispersion term of r²SCAN+D3 can change abruptly with an atom's number of neighbours. As we scaled measured crystals' cells, this put steps of up to 6 meV per atom in the energies of some with Tl. We didn't check this crystal or its elements' references for such a step. One could make its cell and energy wrong."], "values": {"volume_Å3_per_atom": 37.14, "density_g_per_cm3": 7.41, "formation_energy_eV_per_atom": -0.726, "band_gap_eV": 1.97, "least_direct_gap_eV": 2.42, "magnetic_order": "none"}, "structure": {"cell": {"a": 4.204}, "sites": [["Tl", "1a", 0, 0, 0], ["I", "1b", 0.5, 0.5, 0.5]], "relaxed_in": "r²SCAN+D3", "starting_structure": "a calculated one from the Materials Project", "before_relaxation": {"space_group": "Pm-3m", "cell": {"a": 4.238}, "sites": [["Tl", "1a", 0, 0, 0], ["I", "1b", 0.5, 0.5, 0.5]]}}, "notes_on_the_results": {"notes": ["Relaxed TlI: space group Pm-3m, 2 atoms in the primitive cell, 37.14 Å³ per atom, 7.41 g/cm³", "Neighbours: Tl has 8 I at 3.64 Å [TlI₈ cube]. I has 8 Tl at 3.64 Å.", "Formation energy: −0.726 eV per atom, from hcp Tl (space group P6_3/mmc) and solid I₂ (space group Cmce).", "Magnetism: no moments survive from a start with parallel spins.", "Band gap (r²SCAN+D3): 1.97 eV, indirect, from a point near k = (0.17, 0.17, 0.17) to R. The least direct gap is 2.42 eV, at X. Spin–orbit coupling, which is left out, may narrow this gap. In our tests on 202 insulators with thallium, pooled over methods from PBE and r²SCAN to hybrids and G₀W₀, it took 0.15 eV off the gap in the median, and up to 1.0. Here k is in the reciprocal axes of the conventional cell."]}, "run_times": {"this_calculation": ["r²SCAN+D3 single point (2 atoms, 108 k-points, spin-polarised): 4 s on 4 vCPUs (Intel Xeon).", "r²SCAN+D3 relaxation, 2 runs (2 atoms): 6 s (500 k-points, 4 steps) and 12 s (108 k-points, 8 steps) on 4 vCPUs (Intel Xeon).", "r²SCAN+D3 single point with band energies, 3 runs (2 atoms, 128 k-points): from 2 s (bands at 18 k-points) to 5 s (bands at 50 k-points) on 4 vCPUs (Intel Xeon), summing to 11 s.", "s-dftd3, D3 dispersion energies at several volumes (2 atoms): 2 s on 4 vCPUs (AMD EPYC).", "Together these used 2.3 vCPU-minutes."]}}